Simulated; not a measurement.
{"material": "amorphous SiO₂/largely crystalline HfO₂ with an oxide layer of 75% W and 25% Ge", "family": "dipole layers between amorphous silica and largely crystalline hafnia", "design": {"dopant": "W", "codopant": "Ge", "share": 25}, "added_cations_1e14_per_cm2": {"Ge": 1.81, "W": 5.44}, "method": "Learned potentials made this structure. NEP89 quenched the two films, and PET-MAD relaxed them, and then, with every mass set to 25 u, melted the middle of the stack at 5000 K, held it at 3200 K for 4.5 ps, cooled it to 1400 K in 9 ps and then to 100 K, and relaxed it. r²SCAN at 500 eV (PAW, Γ point, dipole correction) then relaxed it for up to 12 steps, towards 0.12 eV/Å. Atoms tagged 0 stayed where the potentials put them, and those tagged 2 moved as one body. The undoped stacks' and crystalline oxides' values were calculated beforehand in the DFT code, with the same PAW files. A threshold shift is the vacuum step of a blank, which is the same stack with a layer of HfO₂, less this stack's.", "check_against_measurements": "This method missed its check: for six elements, differences between mean shifts were 0.32 V off, where 0.25 was allowed and predicting no change gives 0.44. That supports a large change's direction, and not its size. The other quantities are unchecked. No measured shift was compared for Ge. No measured shift was compared for W.", "limits": "There is no silicon channel, gate metal or fixed charge, and the layer was put at the interface by hand. The potentials have no explicit long-range electrostatics. PET-MAD's energies favour large dipoles more than r²SCAN's do, so it probably exaggerates differences between layers. The slab's free faces can set its gap. The melt's height is fixed by an assumed volume for each oxide, which the added thickness mostly repeats.", "note": "This is one small glass. Its step scatters from glass to glass by 0.6 to 1.2 V, depending on the layer, so only the mean of many is a prediction. A state's shares are as the DFT code divides it among the atoms, and another division would give other shares.", "zero_of_the_shifts": "The blank only adds HfO₂ to HfO₂, which should shift nothing, yet its vacuum step lies 0.26 ± 0.05 V from that of the stack with no layer, for an unknown cause. So the zero of these shifts is unsure by about that much, and those from the blank were mostly more negative than the measured ones.", "threshold_shift_of_all_cells_V": {"mean": -0.291, "standard_error": 0.09, "cells": 120, "mean_from_the_stack_with_no_layer": -0.028}, "r2SCAN": {"vacuum_step_hafnia_less_silica_eV": -1.39, "slab_gap_eV": 2.742, "highest_filled_state_shares": {"O": 0.94, "Si": 0.0, "Hf": 0.05, "W": 0.01, "Ge": 0.0}, "lowest_empty_state_shares": {"O": 0.4, "Si": 0.01, "Hf": 0.02, "W": 0.56, "Ge": 0.0}, "threshold_shift_V": 0.642, "largest_force_left_eV_per_angstrom": 0.078, "dopants": {"Ge": {"effective_coordination_number": 4.39, "oxygen_bond_angstrom": 1.778, "share_of_its_oxygens_on_Si": 0.11, "share_of_its_oxygens_on_Hf": 0.67}, "W": {"effective_coordination_number": 4.24, "oxygen_bond_angstrom": 1.81, "share_of_its_oxygens_on_Si": 0.16, "share_of_its_oxygens_on_Hf": 0.52}}, "Si_O_Si_bridges": 45, "oxygens_on_one_Si": 6, "O_O_bonds": 0}, "structure_from_the_learned_potentials": {"cell_angstrom": [10.5, 10.5, 30.0], "elements": "O Si Si O Si Si O O O O O O O O Si Si O Si O O Si O Si O O O O O O O O O Si Si Si Si O Si O O O O O O O O O Si Si Si O O Si O Si Si Si O O Si O Si O O O O O O O O Si O O O O Hf O Hf Hf O O Hf O O Hf O O O O O O O O O Hf O O O O Hf Hf O Hf Hf Hf O O Hf O Hf O O Hf Hf Hf O Hf O Hf Hf O Hf O O O O O O O O O O O O Hf O O Hf O O Hf Hf O O O O W O O O W Ge O W O O O O O W O O O Ge O O O O W O O O O W", "tags": "001111010100100111101010100001111000001110011111100001000101111000001001212112212111211222221112121212211222212222211212111111122121111222211212111111111111111111111111111111", "positions_angstrom": [[3.792, 8.636, 7.454], [7.759, 6.128, 5.721], [9.889, 1.113, 9.216], [5.752, 9.005, 12.195], [0.25, 8.572, 8.762], [2.166, 9.236, 10.712], [2.529, 9.743, 5.525], [4.192, 5.028, 9.662], [0.84, 8.974, 7.328], [9.664, 7.373, 8.778], [9.82, 1.981, 7.857], [0.315, 0.647, 5.837], [1.497, 8.153, 9.71], [5.934, 2.507, 5.431], [5.158, 8.145, 8.196], [6.309, 10.305, 12.983], [7.864, 3.021, 11.346], [3.172, 1.116, 8.886], [5.422, 3.239, 14.75], [5.305, 6.587, 7.813], [1.553, 3.866, 12.912], [7.894, 6.068, 7.332], [5.008, 5.091, 11.082], [7.062, 10.428, 5.385], [6.689, 3.315, 9.065], [6.581, 5.103, 5.273], [7.075, 1.338, 7.583], [5.059, 8.904, 5.148], [7.426, 7.683, 5.312], [4.699, 6.504, 11.803], [1.507, 9.879, 14.268], [6.054, 1.213, 10.266], [7.538, 4.119, 10.18], [0.003, 4.905, 5.86], [1.467, 10.311, 6.61], [2.9, 5.617, 5.654], [6.392, 8.9, 7.453], [5.436, 4.038, 5.738], [2.813, 2.404, 9.825], [3.238, 8.55, 11.683], [8.45, 1.01, 9.852], [0.161, 3.307, 5.707], [8.515, 2.015, 5.534], [6.593, 5.261, 10.786], [0.962, 9.776, 11.657], [0.294, 2.014, 10.183], [2.982, 10.375, 9.905], [7.49, 1.464, 11.024], [6.078, 1.83, 8.751], [7.073, 1.446, 5.965], [10.377, 5.223, 7.459], [4.625, 1.343, 8.162], [3.629, 8.592, 5.818], [8.812, 4.89, 9.546], [6.535, 8.962, 5.814], [9.963, 1.967, 6.237], [4.356, 5.309, 8.078], [1.578, 4.278, 11.294], [9.2, 5.596, 5.139], [1.57, 2.694, 10.832], [5.107, 8.283, 9.793], [4.74, 8.063, 11.372], [10.261, 10.05, 9.206], [1.372, 5.433, 5.186], [4.016, 4.548, 5.067], [2.956, 5.472, 7.28], [5.168, 4.098, 7.354], [2.117, 0.875, 7.684], [9.368, 1.395, 19.45], [3.246, 7.139, 5.247], [9.157, 5.873, 8.312], [7.597, 0.489, 12.276], [4.284, 7.526, 24.933], [1.859, 0.511, 16.888], [0.786, 10.34, 24.888], [5.854, 10.233, 20.822], [4.387, 8.908, 21.22], [0.786, 3.721, 23.398], [4.286, 8.972, 23.411], [4.181, 2.021, 17.396], [6.038, 5.136, 22.916], [8.558, 4.259, 17.752], [10.218, 0.881, 15.565], [7.409, 6.516, 21.077], [4.285, 3.72, 23.4], [0.158, 2.64, 17.727], [10.433, 9.574, 19.015], [6.037, 10.385, 22.926], [0.785, 5.086, 24.873], [7.783, 10.34, 24.887], [7.788, 5.087, 24.873], [2.536, 5.134, 22.917], [2.183, 6.927, 20.024], [7.815, 9.684, 21.179], [2.488, 0.333, 20.743], [7.783, 2.282, 24.929], [8.29, 6.808, 14.038], [7.783, 7.527, 24.931], [7.237, 2.746, 17.119], [6.034, 6.382, 24.503], [9.649, 10.456, 20.814], [4.283, 2.28, 24.931], [0.786, 8.974, 23.413], [10.246, 0.642, 17.648], [2.327, 2.88, 17.503], [2.536, 2.606, 23.116], [9.536, 7.859, 23.121], [7.785, 8.973, 23.412], [9.534, 10.386, 22.931], [6.182, 4.969, 20.652], [6.034, 7.859, 23.12], [2.534, 10.387, 22.928], [9.534, 6.381, 24.503], [9.534, 1.139, 24.512], [2.535, 6.382, 24.503], [3.5, 4.499, 16.809], [9.098, 5.619, 20.885], [0.785, 2.282, 24.928], [0.44, 2.81, 19.876], [6.034, 1.135, 24.51], [1.552, 2.804, 15.595], [10.323, 6.072, 14.793], [9.697, 4.365, 19.369], [6.534, 0.733, 19.085], [0.882, 4.159, 21.336], [1.991, 1.575, 19.185], [0.814, 9.208, 21.32], [9.534, 2.607, 23.117], [4.289, 10.338, 24.885], [10.073, 7.119, 20.012], [4.286, 5.086, 24.873], [4.519, 6.094, 20.047], [7.047, 8.194, 16.399], [7.813, 3.914, 21.314], [3.986, 7.864, 19.427], [9.536, 5.134, 22.915], [6.033, 2.607, 23.117], [7.784, 3.721, 23.398], [2.536, 7.86, 23.121], [4.297, 3.974, 21.336], [2.731, 5.037, 20.748], [2.535, 1.137, 24.511], [4.336, 1.006, 20.752], [0.785, 7.526, 24.932], [3.822, 7.397, 17.446], [5.756, 0.187, 16.671], [8.297, 8.418, 14.714], [4.288, 6.407, 14.828], [1.545, 2.236, 12.453], [1.55, 6.349, 15.831], [3.308, 6.168, 16.199], [0.916, 8.203, 19.816], [9.269, 5.275, 16.287], [5.844, 2.093, 18.058], [8.385, 10.279, 17.421], [9.672, 8.185, 15.791], [2.083, 4.101, 19.089], [2.974, 3.984, 13.697], [9.293, 9.325, 13.446], [1.533, 1.0, 15.199], [6.88, 9.683, 14.367], [0.336, 4.506, 13.714], [2.456, 9.274, 19.36], [0.518, 8.976, 13.138], [5.666, 3.318, 19.257], [0.606, 7.287, 13.337], [5.841, 8.858, 19.008], [5.27, 1.064, 13.021], [6.759, 9.555, 17.516], [7.28, 5.216, 18.81], [4.808, 3.712, 11.952], [0.691, 1.298, 21.289], [3.24, 1.435, 14.419], [4.388, 2.677, 13.548]]}, "structure_after_r2SCAN": {"cell_angstrom": [10.5, 10.5, 30.0], "elements": "O Si Si O Si Si O O O O O O O O Si Si O Si O O Si O Si O O O O O O O O O Si Si Si Si O Si O O O O O O O O O Si Si Si O O Si O Si Si Si O O Si O Si O O O O O O O O Si O O O O Hf O Hf Hf O O Hf O O Hf O O O O O O O O O Hf O O O O Hf Hf O Hf Hf Hf O O Hf O Hf O O Hf Hf Hf O Hf O Hf Hf O Hf O O O O O O O O O O O O Hf O O Hf O O Hf Hf O O O O W O O O W Ge O W O O O O O W O O O Ge O O O O W O O O O W", "tags": "001111010100100111101010100001111000001110011111100001000101111000001001212112212111211222221112121212211222212222211212111111122121111222211212111111111111111111111111111111", "positions_angstrom": [[3.792, 8.636, 7.454], [7.759, 6.128, 5.721], [9.908, 1.164, 9.246], [5.74, 9.083, 12.232], [0.241, 8.604, 8.777], [2.162, 9.308, 10.768], [2.529, 9.743, 5.525], [4.186, 5.07, 9.665], [0.84, 8.974, 7.328], [9.667, 7.385, 8.769], [9.82, 1.981, 7.857], [0.315, 0.647, 5.837], [1.439, 8.226, 9.803], [5.934, 2.507, 5.431], [5.158, 8.145, 8.196], [6.3, 10.375, 13.034], [7.826, 3.069, 11.363], [3.165, 1.142, 8.89], [5.567, 3.433, 14.68], [5.305, 6.587, 7.813], [1.653, 4.08, 12.891], [7.894, 6.068, 7.332], [5.037, 5.164, 11.059], [7.062, 10.428, 5.385], [6.694, 3.324, 9.061], [6.581, 5.103, 5.273], [7.075, 1.338, 7.583], [5.059, 8.904, 5.148], [7.426, 7.683, 5.312], [4.737, 6.563, 11.812], [1.519, 10.363, 14.46], [6.062, 1.226, 10.266], [7.536, 4.146, 10.17], [0.003, 4.905, 5.86], [1.467, 10.311, 6.61], [2.9, 5.617, 5.654], [6.392, 8.9, 7.453], [5.436, 4.038, 5.738], [2.806, 2.441, 9.826], [3.246, 8.592, 11.701], [8.474, 1.064, 9.894], [0.161, 3.307, 5.707], [8.515, 2.015, 5.534], [6.612, 5.333, 10.72], [1.046, 9.959, 11.755], [0.308, 2.081, 10.217], [2.988, 10.403, 9.911], [7.481, 1.504, 11.042], [6.079, 1.838, 8.749], [7.073, 1.446, 5.965], [10.377, 5.223, 7.459], [4.625, 1.343, 8.162], [3.629, 8.592, 5.818], [8.833, 4.884, 9.544], [6.535, 8.962, 5.814], [9.963, 1.967, 6.237], [4.356, 5.309, 8.078], [1.584, 4.41, 11.252], [9.2, 5.596, 5.139], [1.584, 2.8, 10.847], [5.115, 8.315, 9.797], [4.754, 8.128, 11.384], [10.273, 10.096, 9.216], [1.372, 5.433, 5.186], [4.016, 4.548, 5.067], [2.956, 5.472, 7.28], [5.168, 4.098, 7.354], [2.117, 0.875, 7.684], [9.71, 1.902, 19.873], [3.246, 7.139, 5.247], [9.157, 5.873, 8.312], [7.583, 0.542, 12.304], [4.658, 8.062, 25.355], [2.143, 0.844, 17.18], [1.161, 10.876, 25.31], [6.207, 10.718, 21.223], [4.791, 9.365, 21.62], [1.16, 4.256, 23.82], [4.661, 9.508, 23.833], [4.491, 2.488, 17.785], [6.412, 5.671, 23.339], [8.927, 4.719, 18.093], [10.423, 1.357, 16.036], [7.795, 6.993, 21.395], [4.66, 4.255, 23.823], [0.458, 3.163, 18.1], [10.789, 10.066, 19.476], [6.412, 10.921, 23.349], [1.16, 5.621, 25.295], [8.158, 10.875, 25.31], [8.162, 5.622, 25.296], [2.91, 5.67, 23.34], [2.566, 7.427, 20.535], [8.173, 10.191, 21.601], [2.803, 0.829, 21.132], [8.158, 2.818, 25.351], [8.532, 7.085, 14.276], [8.158, 8.062, 25.354], [7.551, 3.234, 17.518], [6.409, 6.917, 24.925], [9.997, 10.971, 21.245], [4.658, 2.816, 25.354], [1.16, 9.509, 23.836], [10.606, 1.127, 18.124], [2.633, 3.316, 17.844], [2.911, 3.141, 23.538], [9.91, 8.395, 23.544], [8.16, 9.508, 23.834], [9.909, 10.921, 23.354], [6.564, 5.457, 20.998], [6.409, 8.394, 23.542], [2.909, 10.922, 23.351], [9.909, 6.916, 24.926], [9.908, 1.674, 24.934], [2.91, 6.917, 24.925], [3.692, 4.975, 17.133], [9.501, 6.105, 21.307], [1.16, 2.818, 25.35], [0.781, 3.341, 20.269], [6.409, 1.67, 24.932], [1.858, 3.184, 15.932], [10.548, 6.351, 14.941], [10.045, 4.891, 19.745], [6.868, 1.201, 19.473], [1.222, 4.692, 21.738], [2.173, 1.94, 19.466], [1.189, 9.739, 21.751], [9.909, 3.142, 23.54], [4.664, 10.874, 25.307], [10.472, 7.619, 20.473], [4.661, 5.621, 25.296], [4.874, 6.549, 20.383], [7.296, 8.693, 16.679], [8.187, 4.414, 21.716], [4.345, 8.332, 19.814], [9.911, 5.67, 23.338], [6.408, 3.142, 23.539], [8.159, 4.257, 23.821], [2.91, 8.396, 23.543], [4.679, 4.488, 21.76], [3.106, 5.515, 21.157], [2.91, 1.672, 24.933], [4.654, 1.463, 21.101], [1.16, 8.062, 25.354], [3.924, 7.84, 17.852], [6.202, 0.73, 17.012], [8.443, 8.722, 14.914], [4.475, 6.922, 15.199], [1.608, 2.429, 12.488], [1.728, 6.748, 16.068], [3.465, 6.65, 16.543], [1.3, 8.706, 20.266], [9.577, 5.669, 16.543], [6.167, 2.557, 18.45], [8.766, 10.647, 17.909], [9.811, 8.598, 16.002], [2.48, 4.48, 19.519], [3.088, 4.187, 13.644], [9.397, 9.665, 13.634], [1.694, 1.391, 15.542], [6.89, 9.789, 14.432], [0.534, 4.806, 13.784], [2.819, 9.744, 19.784], [0.635, 9.365, 13.335], [5.987, 3.764, 19.663], [0.788, 7.689, 13.618], [6.158, 9.329, 19.338], [5.268, 1.148, 13.074], [7.111, 10.014, 17.859], [7.591, 5.628, 19.121], [4.864, 3.777, 11.91], [1.059, 1.84, 21.7], [3.333, 1.74, 14.582], [4.471, 2.827, 13.557]]}, "run_times": ["melt and quench of 2 cells with the learned potential PET-MAD, 64 runs (174 atoms): 2,269 to 6,109 s each on 4 vCPUs (AMD EPYC, Intel Xeon).", "r²SCAN relaxation, 127 runs (174 atoms): 127 to 1,361 s each on 16 vCPUs (AMD EPYC, Intel Xeon).", "HSE06 single point, 4 runs (174 atoms): 421 to 807 s each on 16 vCPUs (AMD EPYC, Intel Xeon)."]}